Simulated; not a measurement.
{"step": "NiCl2* → NiCl* + Cl*", "covered_by": "CH3*, 7 in the cell, or 7.5 a nm²", "face": "NiAl(110)", "about": "Part of a network of reactions for the thermal atomic layer deposition of NiAl on itself. The slab was cut from the crystal at rev-vdW-DF2's lattice (a = 2.881 Å), and is 6.2 Å thick, with its lowest 50% of atoms held and Al and Ni outermost. In rev-vdW-DF2 it had the lowest surface energy of 8 endings of 5 low-index faces that aren't polar, each in its smallest cell, at chemical potentials midway between those of the film's equilibria with its two neighbouring solids. In rev-vdW-DF2's tests of this slab with Cl, CO and an adatom, a finer k-mesh than the energies' moved an energy of adsorption by up to 0.02 eV (1.2%), a wider cell (where the site was the same) by 0.01 eV (1.1%), and more held layers by 0.04 eV (2.9%), where the percentages are of those energies' mean size.", "method": "Plane-wave PAW DFT in our DFT code. rev-vdW-DF2 made the structures and vibrations, from starts that learned potentials proposed, and r²SCAN+rVV10, optB88-vdW and RPBE are single points on those structures. optB88-vdW is close kin to rev-vdW-DF2, so their agreement shows little. RPBE has no dispersion, so it binds large fragments too weakly, to the slab and to each other. A star marks what is adsorbed. Energies are electronic, with no zero-point energy unless they say so. PET-MAD ran with D3 dispersion. The slab is Al32Ni32, with its lowest 32 atoms held, in a cell of 0.94 nm² by 22.5 Å, with a dipole correction. Its k-mesh is 2×2 shifted for structures and 3×3 for energies, which are extrapolated from a Gaussian smearing of 0.2 eV. Each energy had a search for lower electronic states. rev-vdW-DF2's also tested for a magnet, and the other methods have spin only where it found one. In a bond or a structure the slab's atoms are marked (s) and the layer's (l), and z is from the slab's highest atom under the layer alone. Atoms count as bonded within 1.22 times the sum of their covalent radii plus 0.1 Å, and hollows of different stacking aren't told apart. Wavenumbers are with the slab held still, so by the reduced mass the stretch of a bond to one of its atoms is too low, by up to about half where that atom is much the lighter. The layer is held still too, so the stretch of a heavy atom's bond to one of its light atoms can be several times too low. The layer's copies are spectators, and whatever the equation names is added to them. Every structure has that same count, which stay whole on the slab but are arranged anew, and its energy is taken against the layer alone, as its own search arranged it, which needn't be the lowest way. What is added can squeeze the spectators into the rest of a small cell, which can cost more than on a wide face at this coverage. Only a metal atom that is added, bare or in a complex, may bond to spectators, and not if one of its ligands is their like. Any other bond to one counts as another species, and so as another step. Whether such a layer would form, or last at a process's temperature, isn't tested here. Each reactant and product is at its lowest found, in a cell of its own with the whole layer. But NiCl2* was sought by landing the free molecule, so a lower form may lie behind a barrier. A path may pass through such a form, and the values still count from the given one.", "the_layer_alone_in_rev-vdW-DF2": {"copies_by_their_bonds": {"C to 1 Al and 2 Ni": 4, "C to 1 Al": 3}}, "search": "The learned potential PET-MAD began 18 scans and 40 guesses with the bonds half made, tried tops in 96 further arrangements of the spectators, and refined the lowest. DFT tried 3 of its lowest paths, and a lower one may exist. Moves between sites, of the spectators too, are taken to be faster than the step.", "known_errors": ["Against 15 barriers of small molecules on Ru, Rh, Ir and NiAl, derived from measurements (three are those of functionals that match molecular beams, one of them RPBE), the mean absolute error was 0.41 eV (46% of the mean size) in rev-vdW-DF2, 0.50 (55%) in r²SCAN+rVV10, 0.35 (39%) in optB88-vdW and 0.16 (18%) in RPBE. On average rev-vdW-DF2 put the 7 from the gas 0.56 eV (77%) too low, the 5 splittings on the surface 0.29 eV (31%) too low and the 3 recombinations 0.28 eV (22%) too high. In rev-vdW-DF2, 29 differences between them of over 0.2 eV (0.87 on average) were 58% off, and 86% had the right sign. So rev-vdW-DF2 missed our pass mark (0.2 eV and 25%, with differences under 50% off and 85% right in sign). RPBE met it. Trends between faces are barely tested. No measured case had a halogen, a precursor or a large ligand, or was on Mo or a silicide.", "In all 26 whole reactions that were checked against tabulated enthalpies (of metal halides, carbonyls and RuO₄), all four methods put the way from the gaseous precursor to the film too far uphill, by a mean 1.6 to 1.9 eV a molecule (47% to 57% of the mean size). Their spread doesn't show this error, and how it's shared among the steps is unknown.", "That check is of clean faces. Among spectators only two values were checked, water's binding among O on Ru and CO's barrier to burning among O on Rh (with 0.44 of a layer, against the measured 0.5), and the mean absolute error was 0.18 eV (20% of the mean size) in rev-vdW-DF2, 0.33 (37%) in r²SCAN+rVV10, 0.18 (21%) in optB88-vdW and 0.27 (30%) in RPBE. These are too few for a pass.", "A lower arrangement may exist. A fragment that is no step's reactant has seldom had such a start.", "Of 161 random states and tops on covered faces, a search twice as long from another seed found one lower by over 0.1 eV for 29 (18%), by 1.12 eV at most, and only a higher one for 25. It found one for 1 of the 2 that had none.", "In 14 random cases with no spin in the narrower cells, VASP's r²SCAN+rVV10 gave the saddles' heights over their two ends within 0.008 eV of this program's on average (1.0% of their mean size), and 0.04 eV at worst."], "outcome": "The top is a saddle that was converged on DFT's forces, with a negative curvature along its mode. DFT relaxations from its two sides gave the structures before and after it. Those could stop at 0.05 eV/Å, so either may be a shelf and no true minimum.", "top_above_the_reactants_eV": {"covered": {"r²SCAN+rVV10": 0.57, "optB88-vdW": 0.61, "RPBE": 0.38}, "clean": {"rev-vdW-DF2": 0.23, "r²SCAN+rVV10": 0.2, "optB88-vdW": 0.23, "RPBE": 0.37}}, "top_above_the_free_molecule_eV": {"covered": {"r²SCAN+rVV10": -1.49, "optB88-vdW": -1.83, "RPBE": -0.19, "signs": "agree"}, "clean": {"rev-vdW-DF2": -2.87, "r²SCAN+rVV10": -2.56, "optB88-vdW": -2.86, "RPBE": -1.63}}, "top_above_the_products_eV": {"covered": {"r²SCAN+rVV10": 1.67, "optB88-vdW": 1.54, "RPBE": 1.54}, "clean": {"rev-vdW-DF2": 0.09, "r²SCAN+rVV10": 0.09, "optB88-vdW": 0.08, "RPBE": 0.12}}, "reaction_energy_eV": {"covered": {"rev-vdW-DF2": -0.95, "r²SCAN+rVV10": -1.1, "optB88-vdW": -0.93, "RPBE": -1.16, "range": "0.23 eV, 22% of their mean size (0.17 eV without RPBE)", "signs": "agree"}, "clean": {"rev-vdW-DF2": 0.14, "r²SCAN+rVV10": 0.11, "optB88-vdW": 0.15, "RPBE": 0.25}}, "rise_of_the_top_from_the_clean_face_eV": {"r²SCAN+rVV10": 1.07, "optB88-vdW": 1.03, "RPBE": 1.44, "signs": "agree"}, "entrance": "PET-MAD pressed the molecule through the layer onto the slab and lifted it off in several ways, and DFT relaxed only the highest point of the lowest one or two, with the height of its centre held and springs that keep its bonds from stretching far, which can raise it. A point whose layer then moved by over 0.8 Å is passed over, so the easiest way in may be lower. It lay 2.7 Å from the slab, and at -1.32 eV against the free molecule in rev-vdW-DF2. So no clear barrier over the gas was seen, but the potential may hide one further in.", "rates": {"about": "By transition-state theory, at kT/h over the highest in free energy of the top and the two sides, with no tunnelling, diffusion or count of equivalent paths. Where two fragments meet, a constant is per site, and is to be multiplied by both coverages. The adsorbate's atoms vibrate harmonically on a rigid slab, with imaginary modes and those under 50 cm⁻¹ raised to that, which understates the entropy of what is loosely bound. They leave out the layer's own vibrations and the entropy of its arrangements.", "°C": [200, 300, 400], "forward": {"rev-vdW-DF2_zero_point_change_to_the_top_eV": -0.02, "rev-vdW-DF2_prefactor_over_the_top_at_300_°C_per_s": "4.9e+12", "log10_rate_constant_per_s": {"rev-vdW-DF2": [6.9, 7.9, 8.6], "r²SCAN+rVV10": [6.8, 7.8, 8.6], "optB88-vdW": [6.3, 7.4, 8.2], "RPBE": [8.8, 9.5, 10.0], "range": [2.5, 2.1, 1.8], "range_without_RPBE": [0.6, 0.5, 0.4]}}, "backward": {"rev-vdW-DF2_zero_point_change_to_the_top_eV": -0.01, "rev-vdW-DF2_prefactor_over_the_top_at_300_°C_per_s": "4.1e+12", "log10_rate_constant_per_s": {"rev-vdW-DF2": [-3.4, -0.6, 1.4], "r²SCAN+rVV10": [-5.1, -2.0, 0.2], "optB88-vdW": [-3.7, -0.8, 1.2], "RPBE": [-3.7, -0.8, 1.2], "range": [1.7, 1.4, 1.2], "range_without_RPBE": [1.7, 1.4, 1.2]}}, "from_the_gas": {"about": "Of an ideal gas that is trapped at every collision, and then either leaves or takes this step, on 15 sites a nm². It assumes a free way to where the path begins, which may be a ready hole in the layer, so the real chance may be orders of magnitude lower.", "collisions_per_site_and_s_at_10_Pa": [7100.0, 6400.0, 5900.0], "log10_chance_per_collision_if_the_way_in_is_free": {"rev-vdW-DF2": [0.0, 0.0, 0.0], "r²SCAN+rVV10": [0.0, 0.0, 0.0], "optB88-vdW": [0.0, 0.0, 0.0], "RPBE": [-3.5, -3.7, -3.8], "range": [3.5, 3.7, 3.8], "range_without_RPBE": [0.0, 0.0, 0.0]}}}, "in_rev-vdW-DF2": {"apart": {"NiCl2*": "Ni to 1 Al and 2 Ni; Cl to 1 Al; Cl to 1 Ni", "NiCl*": "Ni to 2 Al and 1 Ni; Cl to 1 Ni; Ni to a spectator's C", "Cl*": "Cl to 1 Al"}, "along_the_path": {"before": {"eV_against_the_top_on_the_structures_mesh": -0.38, "parting_Ni1–Cl3_Å": 2.23, "bonded": "Ni to 2 Al and 2 Ni; Cl to 1 Al (×2); Ni to a spectator's C; Ni to a spectator's H"}, "top": {"eV_against_the_top_on_the_structures_mesh": 0.0, "parting_Ni1–Cl3_Å": 2.86, "bonded": "Ni to 2 Al and 2 Ni; Cl to 1 Al; Ni to a spectator's C"}, "after": {"eV_against_the_top_on_the_structures_mesh": -0.12, "parting_Ni1–Cl3_Å": 3.69, "bonded": "Ni to 2 Al and 2 Ni; Cl to 1 Al; Ni to a spectator's C"}}, "at_the_top": {"bonds_to_the_slab_Å": {"Ni1–Al(s)": [2.35, 2.57], "Ni1–Ni(s)": [2.35, 2.37], "Cl3–Al(s)": [2.3]}, "own_bonds_Å": {"Ni1–Cl2": 2.19}, "bader_charges_e": {"Ni1": -0.21, "Cl2": -0.58, "Cl3": -0.72}, "work_function_eV": {"the_layer_alone": 4.01, "with_it": 4.9}, "wavenumbers_cm-1": "66 96 116 124 142 173 184 225 325", "to_the_nearest_spectators_Å": ["Ni1–C(l) 2.15", "Cl2–H(l) 2.38", "Cl3–H(l) 2.56"], "structure_Å": "Ni1 0.00 0.00 1.39; Cl2 0.85 -1.24 2.99; Cl3 -2.65 -0.88 1.98; Al(s) -1.66 1.31 -0.06; Al(s) 1.49 -1.05 -0.10; Ni(s) 0.88 1.58 -0.11; Ni(s) -1.08 -1.18 -0.35; Al(s) -3.55 -1.00 -0.14; C(l) 1.06 1.80 1.92; H(l) 3.08 -1.23 2.15; H(l) -1.26 -2.98 2.45"}}, "doubts": ["Some of these results are doubtful; see the notes after them."], "notes_on_the_results": {"doubts": ["In rev-vdW-DF2 1 of 5 starts of NiCl* didn't stay as they were. The lowest of those bonded to a spectator, or changed or pushed off one, 0.01 eV below the given state, which may be short-lived.", "On a rigid slab the saddle has no imaginary mode, so its lowest one is left out of the rates.", "In rev-vdW-DF2 the minimum just after the top is shallow, and lies about 1.40 eV above the products' own states. The way on from there wasn't followed, so the barrier may be too low."]}, "run_times": ["a search for a fragment's layers with the learned potential PET-MAD (128 atoms): 3,520 s on 16 vCPUs (AMD EPYC).", "anneals by molecular dynamics, and relaxations with a learned potential, and not DFT (92 atoms): 120 s on one shared H100.", "relaxations with a learned potential, and not DFT (92 atoms): 2 s on one shared H100.", "rev-vdW-DF2 relaxation of a slab in our DFT code, 5 runs (92 atoms): 35 to 127 s each on 16 vCPUs (AMD EPYC, Intel Xeon).", "rev-vdW-DF2 single point on a slab in our DFT code, with a search for lower electronic states, 3 runs (92 to 95 atoms): 15 to 374 s each on 16 vCPUs (AMD EPYC, Intel Xeon).", "a search for a fragment's poses with the learned potential PET-MAD (67 atoms): 563 s on 16 vCPUs (AMD EPYC).", "a search for a step's saddles with the learned potential PET-MAD, 2 runs (67 to 95 atoms): 352 to 1,258 s each on 16 vCPUs (AMD EPYC).", "a search for a fragment's poses among spectators with the learned potential PET-MAD (95 atoms): 633 s on 16 vCPUs (AMD EPYC).", "rev-vdW-DF2 search for a saddle and its ends in our DFT code, with the learned potential PET-MAD choosing the steps (95 atoms): 2,760 s on 16 vCPUs (Intel Xeon).", "r²SCAN+rVV10 single point on a slab in our DFT code, with a search for lower electronic states, 2 runs (92 to 95 atoms): 84 to 88 s each on 16 vCPUs (AMD EPYC).", "optB88-vdW single point on a slab in our DFT code, with a search for lower electronic states, 2 runs (92 to 95 atoms): 28 to 55 s each on 16 vCPUs (AMD EPYC, Intel Xeon).", "RPBE single point on a slab in our DFT code, with a search for lower electronic states, 2 runs (92 to 95 atoms): 21 to 32 s each on 16 vCPUs (AMD EPYC, Intel Xeon).", "rev-vdW-DF2 force constants of an adsorbate by finite differences in our DFT code (95 atoms): 624 s on 16 vCPUs (Intel Xeon)."]}